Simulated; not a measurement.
{"material": "amorphous SiO₂/largely crystalline HfO₂ with an oxide layer of 50% Hg and 50% Lu", "family": "dipole layers between amorphous silica and largely crystalline hafnia", "design": {"dopant": "Lu", "codopant": "Hg", "share": 50}, "added_cations_1e14_per_cm2": {"Hg": 3.63, "Lu": 3.63}, "method": "Learned potentials made this structure. NEP89 quenched the two films, and PET-MAD relaxed them, and then, with every mass set to 25 u, melted the middle of the stack at 5000 K, held it at 3200 K for 4.5 ps, cooled it to 1400 K in 9 ps and then to 100 K, and relaxed it. r²SCAN at 500 eV (PAW, Γ point, dipole correction) then relaxed it for up to 12 steps, towards 0.12 eV/Å. Atoms tagged 0 stayed where the potentials put them, and those tagged 2 moved as one body. The undoped stacks' and crystalline oxides' values were calculated beforehand in the DFT code, with the same PAW files. A threshold shift is the vacuum step of a blank, which is the same stack with a layer of HfO₂, less this stack's.", "check_against_measurements": "This method missed its check: for six elements, differences between mean shifts were 0.32 V off, where 0.25 was allowed and predicting no change gives 0.44. That supports a large change's direction, and not its size. The other quantities are unchecked. No measured shift was compared for Hg. No measured shift was compared for Lu.", "limits": "There is no silicon channel, gate metal or fixed charge, and the layer was put at the interface by hand. The potentials have no explicit long-range electrostatics. PET-MAD's energies favour large dipoles more than r²SCAN's do, so it probably exaggerates differences between layers. The slab's free faces can set its gap. The melt's height is fixed by an assumed volume for each oxide, which the added thickness mostly repeats.", "note": "This is one small glass. Its step scatters from glass to glass by 0.6 to 1.2 V, depending on the layer, so only the mean of many is a prediction. A state's shares are as the DFT code divides it among the atoms, and another division would give other shares.", "zero_of_the_shifts": "The blank only adds HfO₂ to HfO₂, which should shift nothing, yet its vacuum step lies 0.26 ± 0.05 V from that of the stack with no layer, for an unknown cause. So the zero of these shifts is unsure by about that much, and those from the blank were mostly more negative than the measured ones.", "r2SCAN": {"vacuum_step_hafnia_less_silica_eV": -1.386, "slab_gap_eV": 2.744, "highest_filled_state_shares": {"Si": 0.0, "O": 0.91, "Hf": 0.03, "Hg": 0.01, "Lu": 0.06}, "lowest_empty_state_shares": {"Si": 0.03, "O": 0.51, "Hf": 0.02, "Hg": 0.42, "Lu": 0.02}, "threshold_shift_V": -0.142, "largest_force_left_eV_per_angstrom": 0.047, "dopants": {"Hg": {"effective_coordination_number": 2.22, "oxygen_bond_angstrom": 2.056, "share_of_its_oxygens_on_Si": 0.62, "share_of_its_oxygens_on_Hf": 0.25}, "Lu": {"effective_coordination_number": 5.48, "oxygen_bond_angstrom": 2.219, "share_of_its_oxygens_on_Si": 0.29, "share_of_its_oxygens_on_Hf": 0.71}}, "Si_O_Si_bridges": 43, "oxygens_on_one_Si": 10, "O_O_bonds": 0}, "structure_from_the_learned_potentials": {"cell_angstrom": [10.5, 10.5, 29.0], "elements": "Si O O O O O O O O O Si O Si O O Si Si Si O O O O Si O O O O O Si O O Si O O O Si Si O O O O O O O O Si O Si O O Si Si Si O Si Si Si Si O O Si O O Si O O O Si O O Si O O O Hf Hf Hf O O Hf Hf O O O O Hf O O O Hf O O Hf O O O Hf O O Hf Hf Hf O Hf O O O O Hf O Hf O O O Hf Hf O O O O Hf O Hf O Hf O O O O Hf O O O O O O O Hf O O O O Hf Hf Hg O O Hg O O Hg O Lu Hg Lu O O O Lu O Lu O", "tags": "101111111000101100001001001001001111110001001000101111111000110011000111211211111111222211121212121221211221222221112122212122121222112111211222111111111111111111", "positions_angstrom": [[6.83, 4.303, 11.372], [1.604, 3.578, 8.543], [9.02, 1.752, 9.338], [2.768, 3.369, 10.879], [7.402, 5.733, 11.889], [8.072, 9.906, 9.959], [6.77, 0.306, 12.354], [6.117, 4.537, 9.925], [5.515, 9.444, 10.491], [5.848, 6.997, 8.905], [1.526, 3.075, 7.009], [8.261, 9.441, 5.278], [9.281, 2.377, 10.784], [1.726, 1.472, 6.944], [9.789, 6.777, 11.745], [1.709, 8.573, 13.148], [8.939, 3.014, 5.924], [4.393, 4.19, 6.951], [9.164, 0.213, 7.401], [5.529, 4.785, 5.893], [3.94, 1.085, 10.318], [5.599, 0.946, 6.107], [9.341, 0.075, 5.784], [9.645, 1.185, 11.84], [7.541, 5.536, 7.463], [2.897, 3.779, 6.346], [2.88, 9.665, 16.345], [0.413, 10.182, 5.522], [8.28, 0.438, 8.722], [1.711, 7.273, 12.146], [4.138, 5.215, 8.184], [7.196, 8.347, 5.91], [1.28, 5.471, 10.338], [7.511, 8.286, 11.812], [0.615, 10.423, 10.051], [0.516, 0.365, 11.616], [1.439, 9.227, 9.349], [5.873, 3.74, 12.529], [1.435, 9.415, 7.762], [3.192, 10.084, 5.874], [8.231, 4.339, 5.221], [0.091, 3.297, 10.709], [5.116, 2.912, 7.647], [6.744, 0.899, 8.437], [8.371, 6.826, 9.663], [7.1, 5.345, 5.903], [7.702, 2.66, 6.948], [7.386, 6.855, 8.406], [2.961, 9.181, 9.95], [7.171, 6.848, 5.223], [1.451, 3.898, 10.105], [5.029, 5.69, 9.471], [3.192, 1.925, 11.521], [8.022, 3.231, 11.269], [4.278, 10.135, 9.697], [8.245, 6.951, 11.274], [6.992, 9.734, 11.209], [1.708, 10.411, 6.505], [7.702, 8.119, 7.44], [9.097, 1.572, 5.133], [3.073, 0.794, 16.216], [1.853, 1.817, 15.833], [4.488, 10.1, 8.103], [6.295, 1.896, 7.245], [0.696, 7.857, 9.73], [3.267, 9.002, 13.281], [5.653, 8.899, 5.928], [4.717, 10.113, 6.494], [10.487, 3.394, 6.435], [1.796, 1.24, 11.942], [0.721, 6.816, 10.957], [4.212, 6.068, 10.789], [4.686, 5.928, 23.867], [3.965, 7.398, 17.796], [7.574, 4.202, 16.144], [6.125, 9.431, 22.34], [0.302, 5.888, 18.32], [4.009, 2.033, 12.863], [0.897, 5.979, 16.418], [7.415, 0.632, 19.754], [2.692, 7.789, 19.725], [8.206, 6.042, 15.169], [6.281, 2.426, 20.229], [9.421, 7.29, 18.989], [2.245, 5.93, 23.816], [0.875, 2.43, 22.335], [9.937, 9.43, 23.867], [5.01, 0.681, 22.049], [6.273, 5.882, 16.637], [5.016, 2.397, 18.512], [1.128, 9.371, 20.211], [10.259, 7.68, 22.052], [5.255, 5.931, 18.385], [5.012, 7.679, 22.054], [1.248, 5.941, 20.143], [10.261, 4.181, 22.051], [7.365, 7.664, 16.302], [2.245, 2.431, 23.808], [6.686, 5.899, 20.002], [8.791, 4.179, 23.444], [6.128, 2.43, 22.345], [7.779, 3.93, 19.749], [9.937, 5.93, 23.867], [7.7, 7.872, 19.804], [6.015, 8.85, 15.738], [5.011, 4.179, 22.053], [2.286, 0.678, 21.853], [1.14, 2.425, 20.192], [0.876, 5.931, 22.341], [2.245, 9.434, 23.814], [3.539, 4.178, 23.441], [7.496, 2.433, 23.823], [7.539, 4.176, 21.86], [1.148, 8.06, 14.575], [2.654, 4.189, 19.776], [10.312, 9.186, 18.273], [7.538, 0.686, 21.86], [8.744, 2.141, 19.468], [7.538, 7.68, 21.859], [4.686, 9.429, 23.864], [3.539, 0.678, 23.439], [6.162, 0.705, 18.189], [6.125, 5.929, 22.343], [6.395, 9.408, 20.315], [3.54, 7.678, 23.442], [7.495, 9.434, 23.814], [4.126, 4.222, 18.166], [2.289, 4.182, 21.855], [0.705, 0.516, 18.226], [8.79, 7.68, 23.443], [9.939, 2.429, 23.864], [10.259, 0.68, 22.049], [9.342, 4.63, 18.855], [3.609, 9.537, 19.462], [4.686, 2.428, 23.867], [1.381, 7.816, 18.121], [1.429, 4.123, 18.205], [2.251, 0.67, 19.657], [7.496, 5.931, 23.816], [6.544, 7.889, 18.186], [8.781, 9.69, 19.47], [2.288, 7.68, 21.858], [0.876, 9.43, 22.339], [8.791, 0.68, 23.443], [9.973, 6.874, 14.684], [3.669, 2.375, 19.985], [0.575, 9.58, 12.587], [4.612, 4.782, 13.687], [9.098, 8.706, 16.726], [9.229, 3.285, 16.517], [2.354, 3.798, 15.602], [6.67, 3.77, 18.066], [10.399, 2.583, 18.126], [4.212, 7.687, 11.989], [4.895, 9.508, 17.473], [3.276, 5.584, 14.987], [3.798, 6.015, 19.964], [4.525, 1.017, 15.554], [2.499, 7.405, 16.154], [3.434, 1.163, 17.84], [5.739, 1.51, 13.826], [6.576, 3.038, 15.04]]}, "structure_after_r2SCAN": {"cell_angstrom": [10.5, 10.5, 29.0], "elements": "Si O O O O O O O O O Si O Si O O Si Si Si O O O O Si O O O O O Si O O Si O O O Si Si O O O O O O O O Si O Si O O Si Si Si O Si Si Si Si O O Si O O Si O O O Si O O Si O O O Hf Hf Hf O O Hf Hf O O O O Hf O O O Hf O O Hf O O O Hf O O Hf Hf Hf O Hf O O O O Hf O Hf O O O Hf Hf O O O O Hf O Hf O Hf O O O O Hf O O O O O O O Hf O O O O Hf Hf Hg O O Hg O O Hg O Lu Hg Lu O O O Lu O Lu O", "tags": "101111111000101100001001001001001111110001001000101111111000110011000111211211111111222211121212121221211221222221112122212122121222112111211222111111111111111111", "positions_angstrom": [[6.913, 4.238, 11.298], [1.604, 3.578, 8.543], [9.079, 1.691, 9.361], [2.854, 3.275, 10.853], [7.418, 5.674, 11.872], [8.095, 9.826, 9.881], [6.859, 0.242, 12.235], [6.196, 4.508, 9.856], [5.55, 9.344, 10.445], [5.848, 6.997, 8.905], [1.526, 3.075, 7.009], [8.261, 9.441, 5.278], [9.377, 2.3, 10.806], [1.726, 1.472, 6.944], [9.83, 6.701, 11.704], [1.81, 8.495, 13.191], [8.939, 3.014, 5.924], [4.393, 4.19, 6.951], [9.164, 0.213, 7.401], [5.529, 4.785, 5.893], [3.974, 0.971, 10.383], [5.599, 0.946, 6.107], [9.341, 0.075, 5.784], [9.694, 1.106, 11.873], [7.541, 5.536, 7.463], [2.897, 3.779, 6.346], [3.305, 9.148, 16.284], [0.413, 10.182, 5.522], [8.28, 0.438, 8.722], [1.741, 7.294, 12.08], [4.138, 5.215, 8.184], [7.196, 8.347, 5.91], [1.357, 5.391, 10.403], [7.562, 8.22, 11.769], [0.66, 10.258, 10.179], [0.569, 0.267, 11.726], [1.466, 9.136, 9.343], [5.984, 3.56, 12.409], [1.435, 9.415, 7.762], [3.192, 10.084, 5.874], [8.231, 4.339, 5.221], [0.208, 3.18, 10.745], [5.116, 2.912, 7.647], [6.744, 0.899, 8.437], [8.389, 6.771, 9.642], [7.1, 5.345, 5.903], [7.702, 2.66, 6.948], [7.386, 6.855, 8.406], [2.998, 9.07, 9.908], [7.171, 6.848, 5.223], [1.528, 3.83, 10.121], [5.073, 5.653, 9.457], [3.235, 1.85, 11.558], [8.158, 3.239, 11.207], [4.297, 10.047, 9.698], [8.284, 6.878, 11.254], [7.033, 9.634, 11.126], [1.708, 10.411, 6.505], [7.702, 8.119, 7.44], [9.097, 1.572, 5.133], [3.423, 0.29, 16.23], [2.141, 1.311, 16.004], [4.488, 10.1, 8.103], [6.295, 1.896, 7.245], [0.733, 7.736, 9.642], [3.35, 8.996, 13.183], [5.653, 8.899, 5.928], [4.717, 10.113, 6.494], [10.487, 3.394, 6.435], [1.837, 1.181, 11.992], [0.76, 6.759, 10.922], [4.3, 5.966, 10.817], [5.091, 5.299, 23.847], [4.285, 6.787, 17.784], [7.99, 3.662, 16.123], [6.529, 8.802, 22.321], [0.642, 5.279, 18.288], [4.036, 2.001, 12.914], [1.161, 5.474, 16.384], [7.811, 0.021, 19.734], [3.049, 7.16, 19.714], [8.619, 5.516, 15.202], [6.681, 1.81, 20.205], [9.79, 6.675, 19.007], [2.649, 5.301, 23.796], [1.279, 1.801, 22.316], [10.341, 8.801, 23.847], [5.415, 0.052, 22.03], [6.649, 5.293, 16.665], [5.407, 1.785, 18.494], [1.509, 8.749, 20.207], [10.664, 7.051, 22.033], [5.592, 5.33, 18.382], [5.416, 7.05, 22.034], [1.608, 5.311, 20.12], [10.665, 3.552, 22.031], [7.683, 7.087, 16.317], [2.649, 1.801, 23.789], [7.06, 5.269, 19.974], [9.195, 3.549, 23.424], [6.532, 1.801, 22.326], [8.163, 3.298, 19.683], [10.341, 5.3, 23.847], [8.06, 7.254, 19.795], [6.295, 8.224, 15.758], [5.415, 3.55, 22.033], [2.69, 0.048, 21.834], [1.538, 1.812, 20.16], [1.28, 5.302, 22.321], [2.649, 8.804, 23.794], [3.943, 3.548, 23.422], [7.9, 1.804, 23.803], [7.943, 3.546, 21.84], [1.432, 7.767, 14.594], [3.009, 3.55, 19.743], [10.658, 8.572, 18.284], [7.942, 0.056, 21.84], [9.137, 1.524, 19.365], [7.942, 7.05, 21.839], [5.09, 8.8, 23.845], [3.943, 0.049, 23.419], [6.547, 0.086, 18.175], [6.529, 5.3, 22.323], [6.776, 8.801, 20.3], [3.944, 7.049, 23.423], [7.9, 8.804, 23.794], [4.494, 3.604, 18.161], [2.693, 3.552, 21.835], [1.087, -0.127, 18.211], [9.194, 7.05, 23.423], [10.343, 1.799, 23.844], [10.664, 0.05, 22.029], [9.627, 4.036, 18.643], [3.98, 8.908, 19.478], [5.09, 1.798, 23.848], [1.732, 7.226, 18.113], [1.779, 3.526, 18.158], [2.621, 0.053, 19.65], [7.9, 5.302, 23.796], [6.875, 7.297, 18.202], [9.162, 9.067, 19.506], [2.692, 7.05, 21.839], [1.28, 8.801, 22.319], [9.195, 0.05, 23.424], [10.318, 6.475, 14.685], [4.063, 1.759, 19.973], [0.643, 9.552, 12.798], [4.766, 4.518, 13.652], [9.418, 8.135, 16.762], [9.575, 2.577, 16.375], [2.668, 3.271, 15.618], [7.044, 3.123, 18.019], [10.789, 1.935, 17.948], [4.264, 7.594, 11.982], [5.238, 8.892, 17.54], [3.469, 5.126, 15.042], [4.165, 5.395, 19.962], [4.776, 0.735, 15.49], [2.777, 6.925, 16.151], [3.836, 0.524, 17.854], [5.857, 1.37, 13.722], [6.892, 2.734, 14.92]]}, "run_times": ["melt and quench of 2 cells with the learned potential PET-MAD, 64 runs (162 atoms): 2,402 to 5,779 s each on 4 vCPUs (AMD EPYC, Intel Xeon).", "r²SCAN relaxation, 122 runs (162 atoms): 155 to 1,559 s each on 16 vCPUs (AMD EPYC, Intel Xeon).", "HSE06 single point, 3 runs (162 atoms): 502 to 911 s each on 16 vCPUs (AMD EPYC, Intel Xeon)."]}